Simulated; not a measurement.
{"formula": "MgTa2(P2O7)3", "space_group": "P2_1/c", "property": "refractive index and optical absorption", "method": {"name": "r²SCAN by independent particles, moved to HSE06's gap, without excitons, local fields, phonons or spin–orbit coupling", "program": "dft", "known_error": "In our tests on 54 crystals with direct gaps over 1.2 eV, it missed the refractive index measured below the gap by 3% on average, while Abbe numbers were about a quarter too high, and absorption near the edge was often only half the measured."}, "notes": ["The onsets share the error of HSE06's gap. In our tests on 35 oxides of early transition metals to which it gave over 4 eV, HSE06's gap was always wider than the measured one, mostly an edge of absorption, by 1.0 eV on average.", "Coordinates of k are in the reciprocal axes of the conventional cell.", "The remaining notes are on the crystal's structure and ground state.", "In a wide-gap oxide of Ti, V, Nb, Ta, Mo or W, the gap in r²SCAN is typically 0 to 15% below the measured edge of absorption, by our tests.", "With spin–orbit coupling a gap in r²SCAN is usually too narrow, so it needn't be nearer the real one than the gap without."], "caution": "Some of these results are doubtful; see the notes after them.", "structure": {"cell": {"a": 6.541, "b": 7.945, "c": 16.662, "beta": 112.23}, "sites": [["Mg", "2a", 0, 0, 0], ["Ta", "4e", 0.2964, 0.0217, 0.3333], ["P", "4e", 0.1782, 0.6036, 0.3384], ["P", "4e", 0.2053, 0.1165, 0.5181], ["P", "4e", 0.4479, 0.6076, 0.6649], ["O", "2c", 0, 0, 0.5], ["O", "4e", -0.0048, 0.0756, 0.2544], ["O", "4e", 0.135, 0.5056, 0.405], ["O", "4e", 0.168, 0.2155, 0.0466], ["O", "4e", 0.2025, 0.7048, 0.8542], ["O", "4e", 0.2403, 0.1117, 0.4316], ["O", "4e", 0.2705, 0.6317, 0.5795], ["O", "4e", 0.3653, 0.5753, 0.7386], ["O", "4e", 0.3882, 0.2441, 0.3072], ["O", "4e", 0.4062, 0.5554, 0.3305], ["O", "4e", 0.3989, 0.0232, 0.5866]], "relaxed_in": "r²SCAN", "starting_structure": "a guess, made by putting other elements into another crystal's structure, and relaxing or resizing it with learned potentials"}, "values": {"refractive_index_at_long_wavelengths": 1.68, "electronic_permittivity": 2.83, "refractive_index_at_589_nm": 1.71, "refractive_index_at_589_nm_by_polarisation": {"along a": 1.69, "along b": 1.7, "perpendicular to the ab plane": 1.73}, "birefringence_at_long_wavelengths": 0.035, "birefringence_at_589_nm": 0.038, "abbe_number": 40, "onset_of_direct_absorption_at_1_per_μm_eV": 5.42, "onset_above_band_gap_eV": 0.11, "onset_of_direct_absorption_at_10_per_μm_eV": 5.57, "direct_absorption_at_589_nm_per_μm": 0, "efficiency_of_an_ideal_solar_cell_0.5_μm_thick_by_direct_absorption_percent": 0.0}, "ground_state": {"method": "r²SCAN", "program": "dft", "energy_above_hull_meV_per_atom": 0, "magnetic_order": "none"}, "notes_on_the_results": {"notes": ["Every transition is moved up by 1.16 eV, which makes the least direct gap 5.36 eV, as in HSE06. The band gap in HSE06 is 5.32 eV, and without phonons nothing is absorbed between the two.", "The transition across r²SCAN's least direct gap, at a point near k = (0.36, 0.03, −0.41), is weak: its Kane energy 2|p|²/m is 0.01 eV, as a mean over polarisations. The first transition at that point whose mean Kane energy is 1 eV or more lies 0.50 eV higher.", "The polarisations' onsets lie close together: their spread, from where one reaches 1 per μm to where all do, is 0.03 eV.", "Up to 12 eV, the mean ε₂, smoothed by 0.1 eV, has peaks of 2.7 at 6.2 eV and 2.2 at 7.7 eV.", "Spin–orbit coupling, which is left out, narrows the least direct gap by 0.09 eV, and may move the onsets by as much.", "The remaining notes are on the crystal's structure and ground state.", "The ground state's band edges weren't searched for again with spin–orbit coupling, so its gap with that may be too wide."]}, "run_times": {"this_property": ["HSE06 single point with band energies (60 atoms, 8 k-points, bands at 5 k-points): 41 s on 32 vCPUs (AMD EPYC).", "r²SCAN single point with independent-particle optics (60 atoms, 24 k-points, 12-point k-mesh for the optics, 385 bands, k·p interpolation between the k-points): 59 s on 16 vCPUs (AMD EPYC).", "r²SCAN single point with independent-particle optics (60 atoms, 24 k-points, 1 k-point for the optics, 121 empty bands): 43 s on 16 vCPUs (AMD EPYC).", "Together these used 49 vCPU-minutes."]}}